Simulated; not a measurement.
{"material": "amorphous SiO₂/largely crystalline HfO₂ with an oxide layer of 50% Rb and 50% Sr, at 10.9×10¹⁴ cations/cm²", "family": "thinner and thicker dipole layers between amorphous silica and largely crystalline hafnia", "design": {"dopant": "Rb", "codopant": "Sr", "share": 50, "cations": 12}, "added_cations_1e14_per_cm2": {"Rb": 5.44, "Sr": 5.44}, "method": "Learned potentials made this structure. NEP89 quenched the two films, and PET-MAD relaxed them, and then, with every mass set to 25 u, melted the middle of the stack at 5000 K, held it at 3200 K for 4.5 ps, cooled it to 1400 K in 9 ps and then to 100 K, and relaxed it. r²SCAN at 500 eV (PAW, Γ point, dipole correction) then relaxed it for up to 12 steps, towards 0.12 eV/Å. Atoms tagged 0 stayed where the potentials put them, and those tagged 2 moved as one body. The undoped stacks' and crystalline oxides' values were calculated beforehand in the DFT code, with the same PAW files. A threshold shift is the vacuum step of a blank, which is the same stack with a layer of HfO₂, less this stack's. The blank's layer has as many cations as this one. What HSE06 adds to the blank is taken from a blank with eight. No cell was tested for whether bonds still join the silica to the hafnia.", "check_against_measurements": "At this dose the method failed its check. With La, Al and Y, mean shifts from the blank were 0.37 V off, where predicting no shift gives 0.29, though the three came out in the measured order. From the stack with no layer, which wasn't the check's zero, they were 0.20 V off. The measured values were interpolated or scaled from other doses, and the other elements and quantities are unchecked at this one. No measured shift was compared for Rb. Measured with Sr alone, in other stacks: the most negative of five caps of unknown dose (Kirsch et al., Applied Physics Letters, 2008), whose shifts were 0.25 to 0.6 V in size (Sivasubramani et al., VLSI Symposium 2007).", "limits": "There is no silicon channel, gate metal or fixed charge, and the layer was put at the interface by hand. The potentials have no explicit long-range electrostatics. PET-MAD's energies favour large dipoles more than r²SCAN's do, so it probably exaggerates differences between layers. The slab's free faces can set its gap. The melt's height is fixed by an assumed volume for each oxide, which the added thickness mostly repeats.", "note": "This is one small glass. Its step scatters from glass to glass by 0.6 to 1.2 V, depending on the layer, so only the mean of many is a prediction. A state's shares are as the DFT code divides it among the atoms, and another division would give other shares.", "zero_of_the_shifts": "The blank only adds HfO₂ to HfO₂, which should shift nothing, yet its vacuum step lies 0.41 ± 0.05 V from that of the stack with no layer, for an unknown cause. So the zero of these shifts is unsure by about that much, and those from the blank were mostly more negative than the measured ones.", "threshold_shift_of_all_cells_V": {"mean": -2.36, "standard_error": 0.113, "cells": 120, "mean_from_the_stack_with_no_layer": -1.944}, "r2SCAN": {"vacuum_step_hafnia_less_silica_eV": 1.695, "slab_gap_eV": 2.491, "highest_filled_state_shares": {"O": 0.94, "Si": 0.0, "Hf": 0.06, "Rb": 0.0, "Sr": 0.0}, "lowest_empty_state_shares": {"O": 0.67, "Si": 0.19, "Hf": 0.01, "Rb": 0.08, "Sr": 0.05}, "threshold_shift_V": -3.766, "largest_force_left_eV_per_angstrom": 0.076, "dopants": {"Rb": {"effective_coordination_number": 5.68, "oxygen_bond_angstrom": 2.923, "share_of_its_oxygens_on_Si": 0.38, "share_of_its_oxygens_on_Hf": 0.62}, "Sr": {"effective_coordination_number": 4.76, "oxygen_bond_angstrom": 2.518, "share_of_its_oxygens_on_Si": 0.28, "share_of_its_oxygens_on_Hf": 0.76}}, "Si_O_Si_bridges": 45, "oxygens_on_one_Si": 6, "O_O_bonds": 0}, "structure_from_the_learned_potentials": {"cell_angstrom": [10.5, 10.5, 31.0], "elements": "O O O Si O O Si Si O O O O O O Si O O Si Si O O O Si O O Si Si Si Si O O O Si Si O O O O O O O O O Si O Si O O O O O O Si Si Si O Si O Si O Si O O Si O Si Si O O O O O O O Hf Hf O O O Hf O O O Hf O Hf Hf O O O O Hf O Hf O O Hf O Hf O Hf O O Hf O Hf O O O O O O Hf O O O O Hf Hf Hf O O O O O Hf O Hf O O O Hf Hf Hf O O Hf O Hf O O O O O Rb Sr O Sr O O Rb Rb Sr Sr Rb Sr Rb O O O O O O Rb Sr", "tags": "010101000100110001111001111100000010100001110011001100111000000011110011212111122111122221111111211112222122122221112211222111121211211221221121111111111111111111111", "positions_angstrom": [[1.491, 1.993, 8.93], [2.065, 4.119, 10.316], [9.067, 2.102, 5.424], [6.602, 9.087, 10.853], [9.126, 8.83, 7.582], [2.217, 5.678, 12.398], [10.117, 4.784, 8.306], [3.852, 3.66, 6.593], [1.049, 8.034, 7.648], [5.344, 8.657, 9.973], [8.272, 7.332, 5.581], [5.706, 0.946, 8.151], [7.49, 2.35, 9.592], [0.401, 10.111, 9.154], [5.2, 6.271, 7.208], [8.322, 10.027, 5.386], [3.523, 3.583, 8.153], [0.727, 0.967, 9.921], [1.841, 4.213, 11.927], [0.324, 3.902, 12.368], [7.625, 7.86, 11.064], [2.605, 4.09, 5.681], [10.39, 8.672, 8.584], [1.634, 0.82, 11.288], [9.295, 6.047, 11.833], [8.85, 2.947, 10.262], [5.464, 0.459, 13.187], [9.353, 4.577, 12.529], [1.323, 4.971, 6.055], [8.034, 4.657, 5.778], [4.728, 7.453, 6.202], [4.507, 6.543, 8.655], [7.152, 0.854, 8.902], [3.943, 8.838, 6.498], [3.077, 7.496, 10.566], [4.949, 4.838, 6.503], [9.671, 4.319, 9.79], [9.481, 3.463, 7.602], [6.614, 1.457, 5.705], [8.233, 0.871, 7.683], [0.058, 4.29, 5.316], [7.387, 10.244, 10.012], [2.683, 2.947, 12.588], [4.028, 7.942, 9.351], [1.112, 4.947, 7.683], [1.286, 8.006, 6.036], [9.848, 1.68, 10.416], [3.714, 2.098, 10.332], [4.82, 10.1, 6.071], [6.773, 6.34, 7.469], [8.365, 3.51, 11.715], [10.008, 7.828, 9.941], [9.26, 3.594, 5.984], [5.319, 1.043, 6.561], [2.715, 2.974, 9.373], [4.836, 6.134, 12.249], [3.03, 1.59, 11.726], [9.29, 6.03, 7.666], [9.034, 8.709, 5.957], [0.013, 8.662, 5.308], [8.076, 6.075, 6.585], [2.578, 8.879, 5.647], [1.52, 6.485, 5.558], [8.101, 0.973, 6.06], [6.198, 9.726, 12.284], [3.387, 6.836, 12.112], [9.251, 7.636, 11.414], [9.669, 8.494, 12.678], [3.565, 8.89, 8.076], [4.25, 2.17, 6.165], [3.932, 0.601, 12.578], [5.354, 10.199, 14.595], [6.915, 5.547, 24.986], [7.101, 1.789, 19.204], [4.203, 5.784, 25.086], [6.638, 8.103, 19.453], [9.324, 3.633, 20.283], [7.757, 4.202, 17.797], [5.116, 8.784, 20.631], [4.319, 1.882, 25.125], [8.227, 0.433, 25.128], [5.951, 1.6, 16.48], [10.184, 4.861, 22.955], [6.85, 5.877, 17.141], [2.977, 7.231, 19.75], [6.984, 7.475, 24.3], [1.421, 3.74, 23.517], [5.281, 7.497, 25.519], [0.0, 3.664, 25.105], [0.018, 7.234, 21.925], [0.64, 8.449, 19.64], [10.054, 4.296, 18.404], [6.979, 6.26, 15.211], [5.287, 0.587, 19.881], [8.349, 1.556, 22.829], [5.9, 9.905, 18.356], [9.577, 9.255, 24.921], [3.445, 9.835, 22.931], [9.717, 7.649, 18.276], [4.586, 2.398, 19.11], [8.263, 1.95, 20.852], [8.043, 8.233, 25.692], [8.33, 6.357, 23.155], [9.193, 5.284, 24.68], [5.71, 2.131, 23.692], [1.374, 6.269, 20.563], [2.733, 2.291, 24.044], [4.913, 5.571, 23.271], [8.569, 8.708, 19.791], [2.349, 5.197, 24.523], [2.998, 0.173, 25.285], [8.502, 9.188, 23.211], [6.405, 4.053, 23.538], [7.745, 7.658, 17.65], [0.209, 2.56, 17.794], [1.978, 4.685, 21.728], [10.276, 6.944, 25.166], [4.192, 9.111, 24.755], [9.981, 9.184, 21.249], [4.795, 10.202, 16.579], [4.65, 3.832, 25.6], [5.511, 0.192, 25.246], [8.038, 3.471, 24.584], [3.011, 0.372, 16.68], [9.833, 6.058, 19.749], [8.707, 5.486, 21.368], [5.276, 4.516, 16.724], [9.404, 1.976, 24.462], [7.188, 4.03, 21.75], [0.225, 0.527, 25.073], [1.284, 10.101, 21.616], [6.036, 2.925, 17.866], [6.847, 0.291, 23.62], [3.088, 8.974, 21.08], [5.558, 6.554, 18.572], [2.896, 7.525, 24.981], [1.706, 0.395, 23.552], [6.457, 0.699, 21.481], [1.312, 7.002, 23.774], [5.817, 8.946, 23.352], [0.465, 1.986, 22.959], [2.578, 7.272, 22.163], [0.854, 8.971, 23.888], [9.562, 0.563, 20.413], [2.574, 3.03, 16.415], [3.362, 6.546, 17.555], [7.154, 6.586, 20.703], [4.738, 5.94, 20.957], [4.452, 8.281, 16.329], [1.473, 5.024, 18.831], [8.501, 0.418, 17.375], [1.702, 9.64, 14.38], [1.277, 0.005, 18.292], [6.438, 3.942, 14.301], [8.845, 0.689, 12.89], [5.38, 7.774, 14.148], [1.822, 2.437, 20.299], [10.446, 8.813, 16.87], [8.84, 4.612, 14.015], [3.2, 7.951, 13.213], [9.825, 5.925, 17.083], [3.317, 0.071, 19.83], [6.268, 1.811, 13.154], [6.397, 5.227, 10.302], [9.338, 6.896, 14.908]]}, "structure_after_r2SCAN": {"cell_angstrom": [10.5, 10.5, 31.0], "elements": "O O O Si O O Si Si O O O O O O Si O O Si Si O O O Si O O Si Si Si Si O O O Si Si O O O O O O O O O Si O Si O O O O O O Si Si Si O Si O Si O Si O O Si O Si Si O O O O O O O Hf Hf O O O Hf O O O Hf O Hf Hf O O O O Hf O Hf O O Hf O Hf O Hf O O Hf O Hf O O O O O O Hf O O O O Hf Hf Hf O O O O O Hf O Hf O O O Hf Hf Hf O O Hf O Hf O O O O O Rb Sr O Sr O O Rb Rb Sr Sr Rb Sr Rb O O O O O O Rb Sr", "tags": "010101000100110001111001111100000010100001110011001100111000000011110011212111122111122221111111211112222122122221112211222111121211211221221121111111111111111111111", "positions_angstrom": [[1.491, 1.993, 8.93], [2.038, 4.148, 10.295], [9.067, 2.102, 5.424], [6.567, 9.086, 10.852], [9.126, 8.83, 7.582], [2.217, 5.725, 12.348], [10.117, 4.784, 8.306], [3.852, 3.66, 6.593], [1.049, 8.034, 7.648], [5.263, 8.693, 10.014], [8.272, 7.332, 5.581], [5.706, 0.946, 8.151], [7.512, 2.335, 9.611], [0.402, 10.114, 9.155], [5.2, 6.271, 7.208], [8.322, 10.027, 5.386], [3.523, 3.583, 8.153], [0.736, 0.966, 9.94], [1.819, 4.259, 11.915], [0.311, 3.971, 12.397], [7.564, 7.829, 10.992], [2.605, 4.09, 5.681], [10.39, 8.672, 8.584], [1.678, 0.823, 11.276], [9.293, 6.098, 11.83], [8.865, 2.953, 10.298], [5.547, 0.586, 13.15], [9.331, 4.643, 12.561], [1.323, 4.971, 6.055], [8.034, 4.657, 5.778], [4.728, 7.453, 6.202], [4.507, 6.543, 8.655], [7.152, 0.854, 8.902], [3.943, 8.838, 6.498], [2.91, 7.562, 10.461], [4.949, 4.838, 6.503], [9.688, 4.314, 9.783], [9.481, 3.463, 7.602], [6.614, 1.457, 5.705], [8.233, 0.871, 7.683], [0.058, 4.29, 5.316], [7.364, 10.193, 9.947], [2.664, 2.994, 12.557], [3.995, 7.945, 9.354], [1.112, 4.947, 7.683], [1.286, 8.006, 6.036], [9.867, 1.686, 10.45], [3.722, 2.149, 10.329], [4.82, 10.1, 6.071], [6.773, 6.34, 7.469], [8.383, 3.556, 11.722], [9.979, 7.812, 9.903], [9.26, 3.594, 5.984], [5.319, 1.043, 6.561], [2.696, 2.991, 9.378], [4.753, 6.459, 12.12], [3.05, 1.63, 11.732], [9.29, 6.03, 7.666], [9.034, 8.709, 5.957], [0.013, 8.662, 5.308], [8.076, 6.075, 6.585], [2.578, 8.879, 5.647], [1.52, 6.485, 5.558], [8.101, 0.973, 6.06], [6.219, 9.803, 12.257], [3.248, 6.999, 12.036], [9.186, 7.666, 11.363], [9.566, 8.615, 12.568], [3.565, 8.89, 8.076], [4.25, 2.17, 6.165], [3.993, 0.683, 12.577], [5.489, 10.392, 14.591], [6.612, 6.03, 24.864], [6.705, 2.206, 19.096], [3.9, 6.267, 24.964], [6.304, 8.55, 19.34], [9.017, 4.079, 20.167], [7.446, 4.5, 17.724], [4.791, 9.304, 20.479], [4.016, 2.364, 25.004], [7.924, 0.916, 25.006], [5.652, 2.127, 16.285], [9.917, 5.378, 22.832], [6.735, 6.282, 17.074], [2.658, 7.675, 19.599], [6.681, 7.958, 24.178], [1.117, 4.223, 23.395], [4.978, 7.98, 25.397], [-0.303, 4.148, 24.984], [-0.305, 7.711, 21.743], [0.279, 8.945, 19.458], [9.668, 4.688, 18.301], [6.821, 6.504, 15.107], [4.938, 1.029, 19.774], [8.039, 2.042, 22.704], [5.548, 10.372, 18.2], [9.274, 9.738, 24.799], [3.133, 10.31, 22.787], [9.342, 8.107, 18.18], [4.19, 2.843, 18.978], [7.888, 2.421, 20.75], [7.74, 8.716, 25.571], [8.027, 6.84, 23.033], [8.89, 5.767, 24.558], [5.407, 2.614, 23.571], [1.054, 6.715, 20.41], [2.43, 2.774, 23.922], [4.61, 6.054, 23.149], [8.23, 9.181, 19.657], [2.045, 5.68, 24.401], [2.694, 0.656, 25.163], [8.199, 9.671, 23.089], [6.102, 4.536, 23.416], [7.372, 8.21, 17.501], [-0.168, 2.979, 17.637], [1.686, 5.126, 21.534], [9.973, 7.427, 25.044], [3.889, 9.594, 24.634], [9.654, 9.671, 21.13], [4.545, 10.605, 16.435], [4.347, 4.315, 25.478], [5.208, 0.675, 25.124], [7.735, 3.954, 24.462], [2.776, 0.829, 16.422], [9.501, 6.52, 19.605], [8.407, 5.971, 21.266], [5.048, 4.992, 16.639], [9.101, 2.459, 24.341], [6.883, 4.499, 21.618], [-0.078, 1.01, 24.951], [0.962, 10.56, 21.48], [5.669, 3.369, 17.784], [6.544, 0.774, 23.498], [2.758, 9.443, 20.97], [5.334, 6.957, 18.463], [2.593, 8.008, 24.86], [1.403, 0.878, 23.43], [6.102, 1.193, 21.373], [1.009, 7.485, 23.652], [5.514, 9.428, 23.231], [0.162, 2.472, 22.833], [2.246, 7.723, 22.006], [0.551, 9.454, 23.767], [9.187, 1.043, 20.301], [2.293, 3.488, 16.498], [3.162, 6.891, 17.468], [6.842, 7.067, 20.602], [4.392, 6.354, 20.856], [4.011, 8.724, 16.168], [1.089, 5.514, 18.588], [8.19, 0.856, 17.351], [1.536, 9.757, 14.446], [1.041, 0.372, 18.084], [6.439, 3.953, 14.58], [8.926, 0.788, 13.1], [5.135, 7.969, 14.168], [1.35, 2.796, 20.207], [10.139, 9.104, 16.651], [8.814, 4.708, 14.041], [2.954, 8.104, 13.115], [9.125, 6.319, 17.016], [2.954, 0.502, 19.65], [6.34, 1.942, 13.041], [6.147, 5.006, 10.491], [9.121, 7.159, 14.798]]}, "run_times": ["melt and quench of 2 cells with the learned potential PET-MAD, 64 runs (165 atoms): 2,137 to 5,387 s each on 4 vCPUs (AMD EPYC, Intel Xeon).", "r²SCAN relaxation, 121 runs (165 atoms): 129 to 1,321 s each on 16 vCPUs (AMD EPYC, Intel Xeon).", "HSE06 single point, 4 runs (165 atoms): 450 to 978 s each on 16 vCPUs (AMD EPYC, Intel Xeon)."]}